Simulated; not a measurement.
{"formula": "Y5AlBi2", "space_group": "Pnma", "property": "electric field gradients and quadrupole couplings", "method": {"name": "r²SCAN+rVV10", "program": "dft", "known_error": "In our tests on 74 crystals, none a known magnet or with a U, 83 quadrupole couplings lay typically 10% from the measured ones, but small ones can be far off, and in four salts with nearly degenerate d orbitals Fe's Mössbauer splittings were mostly 1.6 to 3 times too large."}, "notes": ["The gradients are for atoms at rest. Vzz is the tensor's principal value of largest size. A coupling is the size of eQVzz/h, for the isotope's tabulated quadrupole moment Q (Stone, IAEA, INDC(NDS)-0833, 2021, and for Bi arXiv:2503.19488). A site's number counts its element's sites in the structure's order. The gradients are calculated with harder PAW data than usual, which can change the gradients at elements other than Bi by about a tenth.", "Spin–orbit coupling is left out, which can move the gradients at and beside Bi. In our tests it moved some heavy elements' by next to nothing, and Bi's in Bi₂Se₃ by over half.", "The gradients are those of the magnetic state, whose order, uneven filling of the orbitals or slight distortion can give a site a gradient or an asymmetry that the structure's symmetry forbids. Where it makes a site's atoms differ, the largest is given. An NQR line leaves out the hyperfine field of that order, which would split it."], "caution": "Some of these results are doubtful; see the notes after them.", "structure": {"cell": {"a": 12.054, "b": 9.327, "c": 8.162}, "sites": [["Y", "4c", 0.001, 0.25, 0.034], ["Y", "4c", 0.22, 0.25, 0.3262], ["Y", "4c", 0.2963, 0.25, 0.8533], ["Y", "8d", 0.0661, 0.0525, 0.6822], ["Al", "4c", 0.4775, 0.25, 0.0955], ["Bi", "8d", 0.1735, 0.5078, 0.0639]], "relaxed_in": "r²SCAN+rVV10", "starting_structure": "a guess, made by putting other elements into another crystal's structure, and relaxing or resizing it with learned potentials"}, "values": {"sites": {"Y1": {"Vzz_1e21_V_per_m2": -6.35, "asymmetry": 0.42}, "Y2": {"Vzz_1e21_V_per_m2": -5.03, "asymmetry": 0.43}, "Y3": {"Vzz_1e21_V_per_m2": -6.56, "asymmetry": 0.37}, "Y4": {"Vzz_1e21_V_per_m2": -7.11, "asymmetry": 0.75}, "Al": {"Vzz_1e21_V_per_m2": 1.07, "asymmetry": 0.11, "isotope": "27Al", "quadrupole_coupling_size_MHz": 3.79, "highest_NQR_line_MHz": 1.13}, "Bi": {"Vzz_1e21_V_per_m2": 11.3, "asymmetry": 0.43, "Vzz_axis": "at 72° to its shortest bond (to Y)", "isotope": "209Bi", "quadrupole_coupling_size_MHz": 115, "highest_NQR_line_MHz": 18.9}}}, "ground_state": {"method": "r²SCAN+rVV10", "program": "dft", "energy_above_hull_meV_per_atom": 1, "magnetic_order": "ferromagnetic"}, "notes_on_the_results": {"notes": ["By Löwdin's projections, Bi's p orbital along the axis of Vzz holds 1.28 electrons, and the two across it 1.30 each on average. These counts move charge from anions to cations, so they compare only between sites with like neighbours, and to about 0.03 electron. In our tests an imbalance of under 0.2 electron followed the gradient poorly.", "At Y1, Y2, Y3, Y4 and Al, a coarser mesh of k-points may change the gradient by up to a quarter, or by 0.04 × 10²¹ V/m² where it is small.", "The remaining notes are on the crystal's structure and ground state.", "DFT often gives a metal weak moments that the real one lacks, so this one's may not be real."]}, "run_times": {"this_property": ["r²SCAN+rVV10 single point with electric field gradients, 2 runs (32 atoms, spin-polarised, 800 eV cutoff): 5.0 min (72 k-points) and 17 min (120 k-points) on 16 vCPUs (AMD EPYC).", "r²SCAN+rVV10 single point, 2 runs (32 atoms, 96 k-points, spin-polarised): 95 s to 4.2 min each on 16 vCPUs (AMD EPYC).", "Together these used 7.4 vCPU-hours."]}}